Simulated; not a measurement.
{"formula": "RhF5", "space_group": "C2/c", "property": "magnetic ordering temperature, exchange couplings and magnons", "method": {"name": "r²SCAN+rVV10 fit to collinear orders' energies, with a classical Monte Carlo", "program": "The DFT code and UppASD 6.0.2", "known_error": "On insulators in our tests, it came within a quarter of the measured ordering temperature for 8 of 17, and was mostly too high."}, "notes": ["These values belong to the calculated collinear order, which may well not be the real one, and another order would have others.", "The couplings are from the energies of collinear orders, with the relaxed crystal held. 21 runs were made, in cells of up to 24 atoms. The k-meshes have 72 to 135 points.", "The model leaves out anisotropy, which can hold a collinear order against a small gain.", "The Curie–Weiss temperature is much rougher than an ordering temperature, and can have the wrong sign where couplings compete.", "A coupling's neighbours are the number of such pairs that an atom of its first site has, on average.", "With the same couplings, quantum spins S would have mean-field and Curie–Weiss temperatures (S + 1)/S times as large as these classical ones.", "The remaining notes are on the crystal's structure and ground state.", "Without a U, the gap in r²SCAN+rVV10 of a compound with moments on an open d shell can be several times too narrow.", "r²SCAN+rVV10 can choose the wrong magnetic order, or give one to a crystal that really has none."], "caution": "Some of these results are doubtful; see the notes after them.", "values": {"neel_temperature_K": null, "mean_field_temperature_K": null, "curie_weiss_temperature_K": -7.8, "model_keeps_the_order": false, "magnon_bandwidth_meV": null, "mean_spins_with_what_they_induce_μB": {"Rh": 2.0}, "chief_couplings": [{"pair": "Rh–Rh", "distance_Å": 3.55, "neighbours": 2, "spins": "opposed", "J_meV": -2.45}, {"pair": "Rh–Rh", "distance_Å": 5.28, "neighbours": 2, "spins": "opposed", "J_meV": 1.12}, {"pair": "Rh–Rh", "distance_Å": 5.28, "neighbours": 2, "spins": "opposed", "J_meV": -0.91}, {"pair": "Rh–Rh", "distance_Å": 5.28, "neighbours": 4, "spins": "parallel", "J_meV": 0.59}, {"pair": "Rh–Rh", "distance_Å": 5.97, "neighbours": 4, "spins": "opposed", "J_meV": 0.1}, {"pair": "Rh–Rh", "distance_Å": 7.09, "neighbours": 2, "spins": "parallel", "J_meV": -0.22}, {"pair": "Rh–Rh", "distance_Å": 7.27, "neighbours": 2, "spins": "opposed", "J_meV": 0.08}]}, "structure": {"cell": {"a": 9.41, "b": 4.805, "c": 7.092, "beta": 112.27}, "sites": [["Rh", "4a", 0, 0, 0], ["F", "4e", 0, 0.1729, 0.25], ["F", "8f", 0.0952, 0.3147, 0.9537], ["F", "8f", 0.1911, 0.1445, 0.6386]], "relaxed_in": "r²SCAN+rVV10", "starting_structure": "a calculated one from the Alexandria database"}, "ground_state": {"method": "r²SCAN+rVV10", "program": "dft", "energy_above_hull_meV_per_atom": 39, "magnetic_order": "antiferromagnetic"}, "notes_on_the_results": {"notes": ["Some of its fitted couplings may be false, so none of these values can be relied on.", "They are fitted to E = −Σ J e·e over pairs of unit vectors, so a positive J favours parallel spins. There are 9 couplings, out to 7.3 Å, which take in those of longer bonds. Of the couplings, 2 are too small to tell from none, and taken as none. The fit has no separate term for one bond within that reach, at 7.29 Å, so its coupling is either missing or taken in by others. The fit misses the energies by 0.04 meV per spin, where those energies span 6.8 meV per spin.", "All of one atom's couplings add up to: Rh +5.82 meV. In such a sum each counts as positive where it favours this order. In the model, parallel spins lie 3.9 meV per spin above this order, with the structure held.", "Cooled in UppASD, the model ends in a spiral or canted state, 0.17 meV per spin below this order. That gain is 5.4% of the cooled state's energy. In that state the Rh–Rh pairs at 5.28 Å that are opposed in this order have a mean cosine of 0.00, and the Rh–Rh pairs at 5.28 Å that are parallel in this order have a mean cosine of 0.00.", "In a classical Monte Carlo (UppASD) the cooled state orders at 9.1 K, against 24 K in mean field. Since that state isn't the collinear order that was calculated, neither of its temperatures is given as a value.", "The fit has strong couplings of opposite signs at about 5.3 Å. They may stand in for a longer bond that it lacks, in which case its ordering temperature and magnons may be far off.", "The remaining notes are on the crystal's structure and ground state.", "The crystal lies 39 meV per atom above another structure of this formula, a measured one (COD 4343680) in space group P2_1/c.", "The ground state leaves out spin–orbit coupling, which is strong on Rh, and can change or remove the moments, and with them the order and any gap."]}, "run_times": {"this_property": ["r²SCAN+rVV10 single point, 20 runs (spin-polarised): from 7 s (12 atoms, 135 k-points) to 20 s (24 atoms, 72 k-points) on 16 vCPUs (AMD EPYC), summing to 4.8 min.", "UppASD, classical Heisenberg Monte Carlo temperature scan with the model's ground state (4 spins and 36 couplings per cell, supercells of some thousands of spins): 29 s on 16 vCPUs (AMD EPYC).", "Together these used 85 vCPU-minutes."]}}